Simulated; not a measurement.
{"formula": "ZnGeSb2", "space_group": "I-42d", "property": "Seebeck coefficient against doping and temperature", "of": {"carriers": "holes"}, "method": {"name": "Boltzmann equation at a constant relaxation time, on HSE06's bands with spin–orbit coupling, as our own script fitted them to its levels and r²SCAN's", "program": "The DFT code and BoltzTraP2 26.3.1", "known_error": "In our tests on five undoped semimetals at 300 K, it had the wrong sign in two, and missed the measured coefficients by 8 to 79 μV/K, while it gave another, Fe₂VAl, a false gap of about 1 eV. In later tests with the DFT code on ScAs and WSi₂, whose bands overlap by over 1 eV, it had the right signs, and missed their small coefficients by up to 7 μV/K. In our tests on 16 doped crystals with gaps under 1 eV in r²SCAN, it missed 66 measured coefficients by 20 μV/K in the median, and nine in ten by under 70."}, "notes": ["The undoped values hang on the gap, and the coefficient above all on the assumption that electrons and holes have the same relaxation time. At 300 K they hold only for a perfect crystal, since a real one's defects can outnumber so few carriers.", "Each mass is that of one parabolic band with as many holes and the same conductivity or Seebeck coefficient. Those are of the holes alone, and count the undoped crystal's own among them.", "The values without an axis are for grains of all orientations side by side.", "While one sign of carrier conducts, the coefficient depends on how the relaxation time changes with energy, and not on its length. The second set of values has scattering in proportion to the density of states, which in doped crystals missed measurements by more, nearly always falling short, and sometimes had the wrong sign.", "Doping only moves the Fermi level in the static crystal's bands, which is crude at 10²¹ per cm³. Phonon drag and polarons are left out, and whether the crystal can be so doped or so heated isn't calculated.", "The remaining notes are on the crystal's structure and ground state.", "With spin–orbit coupling a gap in r²SCAN+rVV10 is usually too narrow, so it needn't be nearer the real one than the gap without."], "caution": "Some of these results are doubtful; see the notes after them.", "values": {"net_doping_per_cm3": [1e+18, 1e+19, 1e+20, 1e+21], "seebeck_coefficient_microvolt_per_K": {"300 K": [370, 188, 63, null], "600 K": [420, 281, 121, null], "900 K": [-20, 295, 171, null]}, "seebeck_coefficient_with_scattering_by_density_of_states_microvolt_per_K": {"300 K": [284, 127, 29, null], "600 K": [349, 210, 64, null], "900 K": [57, 233, 98, null]}, "seebeck_coefficient_by_axis_microvolt_per_K": {"a": {"300 K": [374, 189, 63, null], "600 K": [419, 282, 121, null], "900 K": [-25, 295, 171, null]}, "c": {"300 K": [361, 185, 64, null], "600 K": [421, 280, 122, null], "900 K": [-8, 296, 171, null]}}, "conductivity_over_relaxation_time_1e18_per_ohm_m_s": {"300 K": [0.1, 1.0, 8.8, null], "600 K": [0.1, 0.93, 8.4, null], "900 K": [0.4, 0.93, 8.0, null]}, "conductivity_over_relaxation_time_by_axis_1e18_per_ohm_m_s": {"a": {"300 K": [0.1, 0.99, 8.7, null], "600 K": [0.1, 0.92, 8.3, null], "900 K": [0.4, 0.92, 7.9, null]}, "c": {"300 K": [0.11, 1.0, 8.9, null], "600 K": [0.1, 0.95, 8.6, null], "900 K": [0.4, 0.95, 8.1, null]}}, "undoped_seebeck_coefficient_microvolt_per_K": {"300 K": -242, "600 K": -162, "900 K": -130}, "undoped_seebeck_coefficient_with_scattering_by_density_of_states_microvolt_per_K": {"300 K": -447, "600 K": null, "900 K": -23}, "undoped_seebeck_coefficient_by_axis_microvolt_per_K": {"a": {"300 K": -274, "600 K": -171, "900 K": -135}, "c": {"300 K": null, "600 K": -142, "900 K": -119}}, "undoped_conductivity_over_relaxation_time_1e18_per_ohm_m_s": {"300 K": 0.00011, "600 K": 0.041, "900 K": 0.41}, "undoped_conductivity_over_relaxation_time_by_axis_1e18_per_ohm_m_s": {"a": {"300 K": 0.00011, "600 K": 0.041, "900 K": 0.41}, "c": {"300 K": 0.00011, "600 K": 0.041, "900 K": 0.41}}, "undoped_carriers_of_each_sign_per_cm3": {"300 K": 400000000000000.0, "600 K": 1.7e+17, "900 K": 1.9e+18}, "fermi_level_below_the_valence_band_top_eV": {"300 K": [-0.03, 0.04, 0.18, null], "600 K": [-0.14, -0.01, 0.17, null], "900 K": [-0.2, -0.09, 0.13, null]}, "conductivity_mass_in_electron_masses": {"300 K": [0.27, 0.28, 0.32, null], "600 K": [0.3, 0.3, 0.34, null], "900 K": [0.33, 0.33, 0.35, null]}, "seebeck_mass_in_electron_masses": {"300 K": [0.38, 0.4, 0.47, null], "600 K": [0.43, 0.44, 0.49, null], "900 K": [0.48, 0.49, 0.54, null]}, "highest_power_factor_over_relaxation_time_1e10_W_per_m_K2_s": {"300 K": 4.2, "600 K": 16, "900 K": 33}, "doping_at_that_power_factor_per_cm3": {"300 K": 7e+20, "600 K": 8e+20, "900 K": 8e+20}, "seebeck_coefficient_at_that_power_factor_microvolt_per_K": {"300 K": 30, "600 K": 56, "900 K": 80}, "with_a_coefficient_of_at_least_100_microvolt_per_K": {"highest_power_factor_over_relaxation_time_1e10_W_per_m_K2_s": {"300 K": 4.0, "600 K": 12, "900 K": 30}, "doping_at_that_power_factor_per_cm3": {"300 K": 3e+19, "600 K": 2e+20, "900 K": 4e+20}, "seebeck_coefficient_at_that_power_factor_microvolt_per_K": {"300 K": 121, "600 K": 101, "900 K": 100}}, "gap_of_these_bands_eV": 0.47}, "structure": {"cell": {"a": 6.089, "c": 12.104}, "sites": [["Zn", "4a", 0, 0, 0], ["Ge", "4b", 0, 0, 0.5], ["Sb", "8d", 0.2455, 0.25, 0.125]], "relaxed_in": "r²SCAN+rVV10", "starting_structure": "a calculated one, made by putting other elements into a structure from the Materials Project or the Crystallography Open Database and relaxing it with the learned potential PET-OMat"}, "ground_state": {"method": "r²SCAN+rVV10", "program": "dft", "energy_above_hull_meV_per_atom": 15, "magnetic_order": "none"}, "notes_on_the_results": {"notes": ["The bands are r²SCAN's, corrected by a fit to HSE06's own levels at 53 k-points. Near the edges the fit misses a point that is left out of it by about 15 meV, on average.", "The bands have a gap of 0.47 eV, against a gap of 0.05 eV in r²SCAN with spin–orbit coupling. HSE06 was made self-consistent on a thin k-mesh, which can widen a narrow gap by about 0.05 eV.", "Within 0.3 eV of their top, the valence bands have maxima at Γ (one valley) and at Γ (one valley, 0.03 eV lower).", "The sums count the calculated bands' states within 1.2 eV of the band edges, with BoltzTraP2's limit on the Fermi function's argument (fd._FD_XMAX) set to 60. For the second set, our script finds the mean squared velocity at each energy in bins of 0.005 meV, on up to eight randomly shifted k-meshes.", "BoltzTraP2 interpolated the bands from 251 k-points that symmetry leaves distinct, and misses further points near the edges by about 3 meV. As a check, the sums were repeated with those further points in the interpolation, with other random shifts. That changes the given tables of Seebeck coefficients and conductivities by 7% or less, with a coefficient's size taken as at least 86 μV/K and at most 500. Any that it changes by over 10%, or doesn't give, is null, as is an axis's coefficient wherever its conductivity is. So is any mass or power factor that rests on one, or itself changes by over 10%, or whose best doping isn't settled.", "The undoped crystal's own electrons and holes change the coefficient by 10 μV/K or more up to 10¹⁸ per cm³ at 600 K and up to 10¹⁹ at 900 K, and the second set's often at heavier doping and lower temperature too. Those values, of which some even have their sign reversed, hang on the gap, and on giving electrons and holes the same relaxation time.", "A Seebeck coefficient is also null where the Fermi level would lie over 0.5 eV beyond the gap, which wasn't calculated.", "The highest power factor is sought among the dopings of 10¹⁷ to 10²¹ per cm³ that give the coefficient the carriers' own sign, and leave the Fermi level within 0.5 eV of the gap. At 300, 600 and 900 K it is still rising at one of those limits. At 300, 600 and 900 K its coefficient is under 100 μV/K in size, so the carriers' own conduction of heat would leave a poor thermoelectric.", "The remaining notes are on the crystal's structure and ground state.", "In r²SCAN+rVV10, a gap as narrow as this crystal's is often half the real one, or less."]}, "run_times": {"this_property": ["r²SCAN single point, 2 runs (8 atoms): 6 s (75 k-points) and 12 s (200 k-points) on 4 vCPUs.", "r²SCAN single point with band energies, 3 runs (8 atoms, 5×5×5 k-mesh): from 10 s (bands at 13 k-points) to 24 s (bands at 70 k-points) on 4 vCPUs (AMD EPYC), summing to 45 s.", "r²SCAN+SOC single point with band energies, 6 runs (8 atoms, 75 k-points): from 11 s (bands at 10 k-points) to 44 s (bands at 95 k-points) on 16 vCPUs (AMD EPYC), summing to 2.6 min.", "r²SCAN+SOC single point with band energies, 2 runs (8 atoms, 75 k-points): 22 s (bands at 5 k-points) and 22 s (bands at 3 k-points) on 4 vCPUs (AMD EPYC).", "Gaussian-process model of a hybrid's correction to the bands, 4 runs: 2 to 3 s each on 4 vCPUs (AMD EPYC), summing to 9 s.", "HSE06+SOC single point with band energies, 3 runs (8 atoms, 16 k-points, light settings): from 3.3 min (bands at 15 k-points) to 4.9 min (bands at 18 k-points) on 16 vCPUs (AMD EPYC), summing to 12 min.", "BoltzTraP2, band interpolation and Boltzmann transport, 2 runs (8 atoms, 14 bands): 61 s (287 irreducible k-points) and 64 s (251 irreducible k-points) on 4 vCPUs (Intel Xeon).", "BoltzTraP2, band interpolation and search for valleys (8 atoms, 14 bands, 251 irreducible k-points): 11 s on 4 vCPUs (AMD EPYC).", "Together these used 4.1 vCPU-hours."]}}